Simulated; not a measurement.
{"formula": "BaBr2F8", "space_group": "I-4", "property": "lattice thermal conductivity", "of": {"temperature_K": 300}, "method": {"name": "the phonons' Boltzmann equation with three-phonon, four-phonon and isotope scattering, and wave-like tunnelling between branches, on forces from r²SCAN", "program": "The DFT code, phono3py 4.13 and FourPhonon 1.3, with our own scripts for the force constants", "known_error": "In our tests near 300 K, some in PBEsol, crystals that were too anharmonic for this method or had imaginary modes came out at 0.3 to 4 times the measured value."}, "notes": ["The crystal is taken as perfectly ordered, and any mixing of its elements on one kind of site, as in a solid solution, would usually lower the conductivity, and greatly if their masses differ widely.", "An element's sites are numbered in the order in which the structure lists them.", "Wavevectors q are in the reciprocal axes of the conventional cell. After ≡ comes the shortest equivalent one.", "The remaining notes are on the crystal's structure and ground state.", "The gap of a halide in r²SCAN is typically 25 to 35% too narrow, by our tests."], "caution": "Some of these results are doubtful; see the notes after them.", "values": {"conductivity_W_per_m_K": null}, "structure": {"cell": {"a": 9.672, "c": 8.022}, "sites": [["Ba", "2a", 0, 0, 0], ["Ba", "2c", 0, 0.5, 0.25], ["Br", "8g", 0.1576, 0.2233, 0.6348], ["F", "8g", 0.0161, 0.8207, 0.7309], ["F", "8g", 0.0592, 0.775, 0.2519], ["F", "8g", 0.0848, 0.382, 0.5318], ["F", "8g", 0.1601, 0.2456, 0.0435]], "relaxed_in": "r²SCAN", "starting_structure": "a calculated one from the Materials Project"}, "ground_state": {"method": "r²SCAN", "program": "dft", "energy_above_hull_meV_per_atom": 0, "magnetic_order": "none"}, "notes_on_the_results": {"notes": ["The conductivity isn't settled, since at 300 K the calculated widths of its phonons are on average 17.0% of their frequencies, counting none as over 100%, and we trust this perturbation theory only up to 8%. Without four-phonon scattering, whose calculated rates are unsure once they are so high, the mean width would be 10.1%. The fitted force constants give no imaginary phonon.", "The solution itself came to 0.49 W/(m K), as a mean over directions. That and the figures below may be far off, and count as no values. In our tests, crystals that were too anharmonic mostly came out at 0.4 to 0.9 times their measured conductivities, but CuI at 4 times. The force constants were fitted to the forces in 70 randomly displaced supercells, with Born charges found by perturbation theory with r²SCAN.", "By direction, the solution came to 0.55 W/(m K) in the plane of a and b, and 0.39 along c.", "The heat capacity is 2.14 MJ/(m³ K). In displacements as large as classical thermal motion's, the cubic forces are 18% of the harmonic ones. The strongest bonds set that figure, which says little of a loosely held atom. Over all the modes, most of which carry little heat, the phonons' widths are on average 17.0% of their frequencies, and would be 10.1% without four-phonon scattering. Four-phonon collisions make 43% of the scattering of those that carry the heat.", "Half of the heat is carried by phonons below 29 cm⁻¹, and nine tenths below 469, in a spectrum that reaches 574 and whose widest gap runs from 316 to 402. Half is carried by free paths of over 0.74 nm, in modes that hold 1.3% of the heat capacity. Half is carried by phonons that are faster than 1.3 km/s, and half by those that live longer than 0.61 ps. These medians follow whichever modes still carry the heat, so more scattering can raise them.", "By frequency, in steps of 50 cm⁻¹ from zero, the shares of the heat are 63, 8, 6, 3, 1, 1, 1, 0, 4 and 9%, with 5% above 500. By branch, counted from the lowest at each wavevector, the first 6 carry 21, 21, 14, 4, 2 and 1%, and the other 60 together 36%.", "These are the 8 modes with the largest shares of the heat on this mesh of 250 wavevectors, each with its number of equivalent wavevectors, its frequency, speed and lifetime, and their joint share: branch 3 at q = (1/5, 0, 0), ×4, 20 cm⁻¹, 3.0 km/s, 1.9 ps, 6.0%; branch 1 at q = (1/5, 1/5, 0), ×4, 14 cm⁻¹, 2.3 km/s, 3.5 ps, 5.8%; branch 1 at q = (1/5, 0, 0), ×4, 8 cm⁻¹, 2.0 km/s, 3.3 ps, 4.9%; branch 2 at q = (1/5, 0, 1/5), ×8, 16 cm⁻¹, 1.8 km/s, 2.0 ps, 4.4%; branch 2 at q = (1/5, 0, 0), ×4, 10 cm⁻¹, 1.5 km/s, 3.8 ps, 3.0%; branch 3 at q = (1/5, 1/5, 0), ×4, 26 cm⁻¹, 2.7 km/s, 1.2 ps, 2.9%; branch 2 at q = (1/5, 1/5, 1/5), ×8, 18 cm⁻¹, 1.6 km/s, 1.6 ps, 2.4%; branch 2 at q = (1/5, 1/5, 0), ×4, 15 cm⁻¹, 1.6 km/s, 2.0 ps, 1.6%. The modes nearest Γ also stand for the longer waves that the mesh misses, so their shares, and those of the lowest frequencies, depend on the mesh. The four-phonon rates are sampled at random, so the lifetime and share of a mode that is scattered mostly that way can be far off.", "It would be 15% higher without four-phonon scattering, the same with one isotope of each element, and the same by relaxation times. Tunnelling between modes gives 83% of it, or 0.41 W/(m K), which is left out of the shares of the heat above. Our own correction for the longest sound waves, which phono3py's mesh samples poorly, gives 2% of the conductivity. In grains of 100 nm, whose walls scatter every phonon, it is 0.49 W/(m K), or 100% as much. That includes 0.41 W/(m K) of tunnelling, which was calculated again with the walls' scattering added to the modes' widths. Of the heat in those grains, tunnelling aside, half is carried below 29 cm⁻¹ and nine tenths below 470, and the lowest three branches carry 55%. With tunnelling, the conductivity within such a grain is 0.55 W/(m K) along a, 0.55 along b and 0.39 along c. Tunnelling isn't calculated again for the mean values without four-phonon scattering and with one isotope of each element, but is held at 0.41 W/(m K).", "By the fitted force constants, the lowest optical mode at Γ is 44 cm⁻¹, moving the atoms mostly perpendicular to c, with 61% of its kinetic energy on F (32% on F3 and 21% on F1), 23% on Br and 16% on Ba (16% on Ba1); and the lowest mode of the waves that double the cell, at the zone-boundary point q = (0, 0, 1) ≡ (1, 0, 0), is 20 cm⁻¹, with 59% of its kinetic energy on F (31% on F3 and 18% on F2) and 32% on Ba (32% on Ba2). Under 40 cm⁻¹ the fit can be off by tens of cm⁻¹, and can hide a weak instability. A mode can be low because its atoms are heavy, so these shares needn't show which atom is held most loosely.", "At 300 K its phonons are strongly damped. Heat then also shifts their frequencies, which is left out, and can change the value by a third or more.", "In its harmonic spectrum, by frozen waves, a mode at Γ or on the zone's boundary is too soft, beside the calculation's noise, to be sure of its frequency or that it's real."]}, "run_times": {"this_property": ["Drawing of randomly displaced supercells: 2 s on 4 vCPUs (AMD EPYC).", "r²SCAN single point, 64 runs: from 7 s (66 atoms, 4 k-points) to 34 s (110 atoms, 2×2×2 k-mesh) on 16 vCPUs (AMD EPYC), summing to 12 min.", "r²SCAN single point, 10 runs: from 15 s (66 atoms, 2 k-points) to 26 s (110 atoms, 1 k-point) on 4 vCPUs (AMD EPYC), summing to 3.3 min.", "r²SCAN DFPT permittivity and Born charges with their ground state (22 atoms, 3×3×3 k-mesh, further k-points of its own for the field's response): 14 s on 16 vCPUs (AMD EPYC).", "phono3py and FourPhonon, phonon Boltzmann transport with three-phonon scattering and randomly sampled four-phonon processes, after a fit of force constants to given forces (22 atoms, 250 three-phonon q-points): 5.5 min on 16 vCPUs (AMD EPYC).", "Together these used 5.0 vCPU-hours."]}}